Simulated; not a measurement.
{"formula": "Rb2CdGeTe4", "space_group": "I-42m", "property": "spin–orbit splittings at the band edges", "method": {"name": "r²SCAN with spin–orbit coupling", "program": "dft", "known_error": "In our tests on 11 semiconductors with no atom heavier than tellurium, r²SCAN's split-off energies were typically 5% under the measured ones (in Carrier and Wei, arXiv:cond-mat/0403409), while its gaps are usually too narrow, and its spin splittings have had only one test against measurement (Sakano et al., arXiv:1205.3005)."}, "notes": ["The bands, and so the gap, were made self-consistent with spin–orbit coupling, with no atom moved.", "Coordinates of k are in the reciprocal axes of the conventional cell.", "The remaining notes are on the crystal's structure and ground state.", "Without spin–orbit coupling, a narrow gap in r²SCAN+rVV10 of a compound of Sb, Te, Hg or Tl can be too wide as well as too narrow.", "With spin–orbit coupling a gap in r²SCAN+rVV10 is usually too narrow, so it needn't be nearer the real one than the gap without."], "values": {"r²SCAN_gap_without_the_coupling_eV": 0.87, "r²SCAN_gap_with_the_coupling_eV": 0.65, "valence_top_at": "Γ", "conduction_bottom_at": "zone-boundary point k = (1, 0, 0)", "valence_spin_splitting_meV": 0, "valence_spin_splitting_coefficient_α_eV_Å": "under 0.05", "conduction_spin_splitting_meV": 0, "conduction_spin_splitting_coefficient_α_eV_Å": 0.11}, "structure": {"cell": {"a": 8.752, "c": 7.271}, "sites": [["Rb", "4c", 0, 0.5, 0], ["Cd", "2a", 0, 0, 0], ["Ge", "2b", 0, 0, 0.5], ["Te", "8i", 0.1655, 0.1655, 0.2755]], "relaxed_in": "r²SCAN+rVV10", "starting_structure": "a calculated one, made by putting other elements into a structure from the Materials Project or the Crystallography Open Database and relaxing it with the learned potential PET-OMat"}, "ground_state": {"method": "r²SCAN+rVV10", "program": "dft", "energy_above_hull_meV_per_atom": 0, "magnetic_order": "none"}, "notes_on_the_results": {"notes": ["Without the coupling, neither edge is a threefold level that lies clear of the other bands, so no split-off energy is given.", "Spins at the valence edge: the band's two branches lie within 1 meV of each other. Near Γ they have no splitting that is linear in k, or one with a coefficient under 0.05 eV Å. The fit gives about 0.029, which is too small to be resolved here.", "Spins at the conduction edge: the band's two branches lie within 1 meV of each other. Near the zone-boundary point k = (1, 0, 0) they part by 2αk, with a linear coefficient α of 0.11 eV Å across [0 0 1] and next to nothing along it. The spins turn the opposite way to k as k goes round the point, in Dresselhaus's pattern. Their component along any one axis makes up at most 50% of their squared length, with each direction of k weighted by its splitting squared. Rashba's pattern makes up 0% of the spins' squared length, with the same weights."]}, "run_times": {"this_property": ["r²SCAN single point, 2 runs (8 atoms): 9 s (32 k-points) and 16 s (144 k-points) on 4 vCPUs (Intel Xeon).", "r²SCAN single point with band energies, 2 runs (8 atoms, 5×5×5 k-mesh): 19 s (bands at 10 k-points) and 38 s (bands at 60 k-points) on 4 vCPUs (Intel Xeon).", "r²SCAN+SOC single point with band energies (8 atoms, 63 k-points, with a search for the band edges over many further k-points): 52 s on 16 vCPUs (Intel Xeon).", "Together these used 19 vCPU-minutes."]}}